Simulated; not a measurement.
{"formula": "Ti5MnCo6", "space_group": "Cmmm", "property": "Bader charges", "method": {"name": "r²SCAN, with Bader's analysis of the density", "program": "our DFT code", "known_error": "In our tests on over 100 crystals, our DFT code's and VASP's mean charges of an element differed by 0.01 e in the median, and by about 0.3 e at most, in perchlorates, where our DFT code's match a calculation with all the electrons."}, "notes": ["Sites are numbered by element in the order of the structure's list, and are given only where an element's atoms differ by 0.05 e or more.", "A Bader charge is not an oxidation state: in a salt it's usually smaller, and in an alloy it also counts how the atoms share the space.", "Our own script averages the atoms' charges, and gives any maximum of the density on a bond between two like atoms of a non-metal or metalloid to those atoms.", "Electrons between the atoms, as in an electride, count as an atom's unless the density has a maximum there.", "The remaining notes are on the crystal's structure and ground state.", "r²SCAN puts the magnetic metals Cr, Fe and Co too low in energy beside many of their compounds, so one that has been made can seem unstable, most of all where that element is among its competing phases.", "r²SCAN can give a metal moments that are too large, or that the real one lacks, and can choose the wrong order."], "structure": {"cell": {"a": 4.201, "b": 12.599, "c": 5.938}, "sites": [["Ti", "2a", 0, 0, 0], ["Ti", "4i", 0, 0.3328, 0], ["Ti", "4j", 0, 0.3376, 0.5], ["Mn", "2d", 0, 0, 0.5], ["Co", "4l", 0, 0.5, 0.2456], ["Co", "8n", 0, 0.1686, 0.2501]], "relaxed_in": "r²SCAN", "starting_structure": "a calculated one from the Alexandria database"}, "values": {"mean_charges_e": {"Ti": 1.34, "Mn": 0.33, "Co": -1.17}, "charges_of_unlike_sites_e": {"Co1": -1.11, "Co2": -1.2}, "mean_basin_volumes_Å3": {"Ti": 9.7, "Mn": 12.3, "Co": 16.0}}, "ground_state": {"method": "r²SCAN", "program": "our DFT code", "energy_above_hull_meV_per_atom": 3, "magnetic_order": "ferromagnetic"}, "run_times": {"this_property": ["Our DFT code, r²SCAN single point with Bader charges (12 atoms, 540 k-points, spin-polarised): 51 s on 16 vCPUs (AMD EPYC)."]}}